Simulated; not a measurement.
{"formula": "Sr2Pd6InGe", "space_group": "C2/m", "property": "optical response and colour of a metal", "method": {"name": "r²SCAN", "program": "dft", "known_error": "In our tests on 21 metals, its reflectance near 633 nm missed the measured one by 4 percentage points in the median, but by 19 to 28 in copper, TiN and AuAl₂, and in an earlier test by 38 in VN."}, "notes": ["The spectrum is that of independent particles, without local fields or spin–orbit coupling. The free electrons' damping isn't calculated, but taken as 0.1 eV. The transitions between bands are smeared by 0.1 eV, and their lifetimes, which would smooth peaks and dips, are left out.", "A reflectance is a flat surface's at normal incidence, and the colour is that of its mirror reflection in daylight. They and ε are means over polarisations. The film is free-standing and has that mean ε, and the sunlight is AM1.5G. The sphere is far smaller than the wavelength, and a value for a range is a mean over photon energy.", "The lowest plasmon is taken as the first energy at which ε₁ rises through zero with an ε₂ under 2, or under 5 if that zero is sharp. The strongest peak of energy loss can lie far higher. Over 8 eV ε₁ often grazes zero, so the plasmon can be many eV wide, and another zero could have counted. Its energy hasn't been tested against measurement."], "values": {"unscreened_plasma_energy_of_free_electrons_eV": 3.41, "least_unscreened_plasma_energy_over_polarisations_eV": 2.97, "polarisation_of_plasmon_and_onset": "in the direction in which the crystal conducts best", "lowest_plasmon_eV": 9.27, "interband_onset_eV": null, "reflectance_percent": {"450 nm": 55, "550 nm": 51, "633 nm": 50, "650 nm": 49}, "permittivity_at_633_nm": {"ε1": 1.8, "ε2": 17}, "interband_ε2": {"0.5 eV": 51, "0.75 eV": 35, "1 eV": 22, "1.25 eV": 16, "1.5 eV": 15, "2 eV": 17, "3 eV": 10, "5 eV": 3.7}, "colour_CIELAB": {"L*": 77, "a*": 0, "b*": -4, "C*": 4}, "sunlight_absorbed_by_an_opaque_piece_percent": 45, "daylight_through_a_10_nm_film_percent": 26, "width_of_hyperbolic_range_eV": 0.0, "absorption_of_a_small_sphere_in_water_um2_per_um3": {"400 to 700 nm": 18, "700 to 1350 nm": 7.8}, "mean_interband_ε2_from_800_to_2500_nm": 26}, "structure": {"cell": {"a": 12.078, "b": 5.615, "c": 8.538, "beta": 131.12}, "sites": [["Sr", "4i", 0.2512, 0, 0.7878], ["Pd", "4i", 0.2516, 0, 0.3958], ["Pd", "8j", 0.0145, 0.2475, 0.2797], ["In", "2a", 0, 0, 0], ["Ge", "2d", 0, 0.5, 0.5]], "relaxed_in": "r²SCAN", "starting_structure": "a calculated one from the Alexandria database"}, "ground_state": {"method": "r²SCAN", "program": "dft", "energy_above_hull_meV_per_atom": 79, "magnetic_order": "none"}, "notes_on_the_results": {"notes": ["The free electrons' plasma energy is 3.41 eV (3.8 at 20° from c, 3.4 along b and 3.0 at 61° from a). The plasmon is given for light polarised in the direction in which the crystal conducts best. That polarisation's ε₁ first rises through zero at 1.53 eV, but with an ε₂ of 16 that is too damped to count as a plasmon. The lowest zero that is sharp, or has little loss, is the plasmon at 9.27 eV.", "For light polarised in the direction in which the crystal conducts best, the ε₂ of the transitions between bands is already over 1 at 0.3 eV, the lowest energy that is looked at, so no onset is given. A clear window, in which it stays under 1 just above the plasmon, is looked for only where the plasmon lies under 5 eV.", "At 633 nm, depending on the polarisation, the reflectance runs from 47 to 52%, a contrast of 5 points.", "The absorption of a small sphere of it in water has no strong, clear peak between 0.5 and 5 eV, but rises to 96 μm² per μm³ by 5 eV. The sphere's plasmon needs ε₁ near −3.5 and a small ε₂.", "From 5.68 eV to 7.46 eV, ε₁ is negative for one polarisation and positive for another, and that is the widest of several such stretches. But to count as hyperbolic it has to be larger in size than ε₂ in both, and no such range is 0.05 eV wide. Within that stretch it comes nearest at 6.48 eV, where ε is −0.74 + 3.1i along c and 0.87 + 2.7i along b."]}, "run_times": {"this_property": ["r²SCAN single point with independent-particle optics (10 atoms, 288 k-points, 144-point k-mesh for the optics, 181 bands, k·p interpolation between the k-points): 52 s on 16 vCPUs (AMD EPYC)."]}}